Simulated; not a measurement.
{"step": "Ti(Cp)* + H* → Ti* + CpH*", "abbreviations": {"CpH": "cyclopentadiene, C5H6", "Cp": "cyclopentadienyl, C5H5"}, "face": "TiN(100)", "about": "Part of a network of reactions for the thermal atomic layer deposition of TiN on itself. The slab was cut from the crystal at rev-vdW-DF2's lattice (a = 4.230 Å), and is 6.4 Å thick, with its lowest 50% of atoms held and N and Ti outermost. In rev-vdW-DF2 it had the lowest surface energy of 6 endings with the film's own formula, of 6 low-index faces that aren't polar, each in its smallest cell. In rev-vdW-DF2's tests of this slab with Cl, CO and an adatom, a finer k-mesh than the energies' moved an energy of adsorption by up to 0.03 eV (1.4%), a wider cell (where the site was the same) by 0.010 eV (0.5%), and more held layers by 0.12 eV (6.2%), where the percentages are of those energies' mean size. Its low work function can bring the program's warning of density in the vacuum, but 7.5 Å more vacuum moved the energies of NH₃, NH₂ and Br by under 0.001 eV (0.1% of their binding). Vibrations are taken on a rigid slab, so by the reduced mass the stretch of a bond to one of its N, other than H's, can be a quarter or more too low.", "method": "Plane-wave PAW DFT in our DFT code. rev-vdW-DF2 made the structures and vibrations, from starts that learned potentials proposed, and r²SCAN+rVV10, optB88-vdW and RPBE are single points on those structures. optB88-vdW is close kin to rev-vdW-DF2, so their agreement shows little, and RPBE has no dispersion, so it binds large fragments too weakly. A star marks what is adsorbed. Each fragment is alone in its cell on a clean face, where a film that grows is crowded and rough. Energies are electronic, with no zero-point energy unless they say so. The slab is Ti48N48, with its lowest 48 atoms held, in a cell of 1.07 nm² by 25 Å, with a dipole correction. Its k-mesh is 2×2 shifted for structures and 3×3 for energies, which are extrapolated from a Gaussian smearing of 0.2 eV. Each energy had a search for lower electronic states. rev-vdW-DF2's also tested for a magnet, and the other methods have spin only where it found one. Wavenumbers are with the slab held still, so by the reduced mass the stretch of a bond to one of its atoms is too low, by up to about half where that atom is much the lighter. Reactants and products are each at their lowest found, and apart, from runs that aren't among those timed here. Atoms count as bonded within 1.22 times the sum of their covalent radii plus 0.1 Å, and hollows of different stacking aren't told apart.", "search": "The learned potential PET-MAD began 64 scans, and refined the lowest, which it also tried at 24 other places. Another learned potential climbed from 32 copies of the lowest tops. DFT tried 1 of the lowest paths, and a lower one may exist. Moves between sites and conformers are taken to be faster than the step. One calculator jumped between all these structures, which is the likely cause of any warning on its trajectory's energy.", "known_errors": ["Against 15 barriers of small molecules on Ru, Rh, Ir and NiAl, derived from measurements (three are those of functionals that match molecular beams, one of them RPBE), the mean absolute error was 0.41 eV (46% of the mean size) in rev-vdW-DF2, 0.50 (55%) in r²SCAN+rVV10, 0.35 (39%) in optB88-vdW and 0.16 (18%) in RPBE. On average rev-vdW-DF2 put the 7 from the gas 0.56 eV (77%) too low, the 5 splittings on the surface 0.29 eV (31%) too low and the 3 recombinations 0.28 eV (22%) too high. In rev-vdW-DF2, 29 differences between them of over 0.2 eV (0.87 on average) were 58% off, and 86% had the right sign. So rev-vdW-DF2 missed our pass mark (0.2 eV and 25%, with differences under 50% off and 85% right in sign). RPBE met it. Trends between faces are barely tested. No measured case had a halogen, a precursor or a large ligand, or was on Mo or a silicide.", "In all 26 whole reactions that were checked against tabulated enthalpies (of metal halides, carbonyls and RuO₄), all four methods put the way from the gaseous precursor to the film too far uphill, by a mean 1.6 to 1.9 eV a molecule (47% to 57% of the mean size). Their spread doesn't show this error, and how it's shared among the steps is unknown.", "A random 162 steps were searched again on PET-MAD alone, about three times as hard and from another seed. In rev-vdW-DF2 its top was over 0.1 eV lower (about 14% of a typical barrier) in 24, and that much higher in 11. Only 10 of the lower ones were converged saddles that lead to the products, and those were at most 0.5 eV lower.", "As a test of the program alone, VASP made r²SCAN+rVV10 single points on the same structures for 1099 steps of smaller fragments without spin. Its barriers differed from our DFT code's by a mean 0.004 eV (0.6% of their mean size), and by at most 0.03."], "outcome": "The top is a saddle that was converged on DFT's forces, with a negative curvature along its mode. DFT relaxations from its two sides gave the structures before and after it. Those could stop at 0.05 eV/Å, so either may be a shelf and no true minimum.", "top_above_the_reactants_eV": {"rev-vdW-DF2": 2.12, "r²SCAN+rVV10": 2.47, "optB88-vdW": 2.12, "RPBE": 2.63, "range": "0.51 eV, 22% of their mean size (0.35 eV without RPBE)"}, "reaction_energy_eV": {"rev-vdW-DF2": 1.95, "r²SCAN+rVV10": 2.55, "optB88-vdW": 1.97, "RPBE": 2.54, "range": "0.60 eV, 27% of their mean size (0.60 eV without RPBE)", "signs": "agree"}, "rates": {"about": "By transition-state theory, at kT/h over the highest in free energy of the top and the two sides, with no tunnelling, diffusion or count of equivalent paths. Where two fragments meet, a constant is per site, and is to be multiplied by both coverages. The adsorbate's atoms vibrate harmonically on a rigid slab, with imaginary modes and those under 50 cm⁻¹ raised to that, which understates the entropy of what is loosely bound.", "°C": [200, 300, 400], "forward": {"rev-vdW-DF2_zero_point_change_to_the_top_eV": 0.04, "rev-vdW-DF2_prefactor_over_the_top_at_300_°C_per_s": "6.4e+12", "log10_rate_constant_per_s": {"rev-vdW-DF2": [-10.2, -6.1, -3.3], "r²SCAN+rVV10": [-15.2, -10.2, -6.6], "optB88-vdW": [-10.1, -6.1, -3.3], "RPBE": [-15.6, -10.7, -7.2], "range": [5.5, 4.6, 3.9], "range_without_RPBE": [5.1, 4.1, 3.3]}}, "backward": {"rev-vdW-DF2_zero_point_change_to_the_top_eV": -0.08, "rev-vdW-DF2_prefactor_over_the_top_at_300_°C_per_s": "4.4e+12", "log10_rate_constant_per_s": {"rev-vdW-DF2": [11.6, 11.8, 12.0], "r²SCAN+rVV10": [13.0, 13.1, 13.1], "optB88-vdW": [11.9, 12.0, 12.1], "RPBE": [12.4, 12.5, 12.5], "range": [1.4, 1.3, 1.1], "range_without_RPBE": [1.4, 1.3, 1.1]}}}, "in_rev-vdW-DF2": {"apart": {"Ti(Cp)*": "Ti to 1 N and 4 Ti", "H*": "H to 1 Ti", "Ti*": "Ti to 2 N and 2 Ti", "CpH*": "no bond to the slab"}, "along_the_path": {"before": {"eV_against_the_top_on_the_structures_mesh": -3.38, "parting_Ti1–C10_Å": 2.33, "forming_C10–H12_Å": 3.8, "bonded": "Ti to 1 N and 4 Ti; H to 1 Ti"}, "top": {"eV_against_the_top_on_the_structures_mesh": 0.0, "parting_Ti1–C10_Å": 3.08, "forming_C10–H12_Å": 1.16, "bonded": "Ti to 1 N and 4 Ti"}, "after": {"eV_against_the_top_on_the_structures_mesh": -0.07, "parting_Ti1–C10_Å": 3.64, "forming_C10–H12_Å": 1.12, "bonded": "Ti to 1 N and 4 Ti"}}, "at_the_top": {"bonds_to_the_slab_Å": {"Ti1–N(s)": [1.85], "Ti1–Ti(s)": [2.83, 2.85, 2.99, 3.01]}, "own_bonds_Å": {"C2–C4": 1.36, "C4–C6": 1.46, "C6–C8": 1.37, "C2–C10": 1.5, "C8–C10": 1.49, "C10–H12": 1.16}, "bader_charge_e": 0.25, "bader_charges_e": {"Ti1": 0.52, "C2": -0.09, "C4": -0.05, "C6": -0.11, "C8": -0.07, "C10": -0.04}, "work_function_eV": {"clean": 3.17, "with_it": 2.95}, "d_band_centre_of_the_bonded_atoms_when_clean_eV": 0.79, "moment_of_the_cell_μB": 0.91, "largest_move_of_a_slab_atom_Å": 0.1, "wavenumbers_cm-1": "103i 52 68 81 95 102 152 173 301 409 535 637 682 774 797 841 866 892 914 962 1005 1060 1069 1102 1208 1264 1290 1354 1431 1524 2077 2916 3091 3107 3124 3132", "structure_Å": "Ti1 0.00 0.00 1.82; C2 2.62 -3.23 2.98; H3 2.00 -4.12 3.10; C4 3.97 -3.20 2.75; H5 4.62 -4.07 2.65; C6 4.42 -1.81 2.70; H7 5.46 -1.50 2.59; C8 3.34 -0.99 2.92; H9 3.37 0.09 2.99; C10 2.12 -1.83 3.11; H11 1.59 -1.63 4.06; H12 1.33 -1.67 2.27; Ti(s) -2.27 -0.32 -0.09; Ti(s) -0.55 2.25 -0.10; Ti(s) 2.03 0.56 -0.10; Ti(s) 0.30 -2.06 -0.10; N(s) -0.12 0.10 -0.03"}}, "notes": ["In r²SCAN+rVV10 the top lies below the reactants or the products, so the barrier is only the rise to the higher of those."], "notes_on_the_results": {"doubts": ["The minimum just before the top, with the reactants side by side, lies 1.29 eV below them apart, so the barrier from there is that much higher."]}, "run_times": ["a search for a fragment's poses with the learned potential PET-MAD (107 atoms): 450 s on 16 vCPUs (AMD EPYC).", "a search for a step's saddles with the learned potential PET-MAD (108 atoms): 5,111 s on 16 vCPUs (AMD EPYC).", "rev-vdW-DF2 search for a saddle and its ends in our DFT code, with the learned potential PET-MAD choosing the steps (108 atoms): 2,264 s on 16 vCPUs (Intel Xeon).", "rev-vdW-DF2 relaxation of a slab in our DFT code (96 atoms): 72 s on 16 vCPUs (Intel Xeon).", "rev-vdW-DF2 single point on a slab in our DFT code, with a search for lower electronic states, 2 runs (96 atoms): 53 to 339 s each on 16 vCPUs (AMD EPYC, Intel Xeon).", "r²SCAN+rVV10 single point on a slab in our DFT code, with a search for lower electronic states (96 atoms): 141 s on 16 vCPUs (AMD EPYC).", "optB88-vdW single point on a slab in our DFT code, with a search for lower electronic states (96 atoms): 53 s on 16 vCPUs (AMD EPYC).", "RPBE single point on a slab in our DFT code, with a search for lower electronic states (96 atoms): 125 s on 16 vCPUs (Intel Xeon).", "searches for saddles and their ends with a learned potential, and not DFT (108 atoms): 36 s on one shared H100.", "rev-vdW-DF2 single point on a slab in our DFT code, with a search for lower electronic states (108 atoms): 760 s on 32 vCPUs (Intel Xeon).", "r²SCAN+rVV10 single point on a slab in our DFT code, with a search for lower electronic states (108 atoms): 835 s on 32 vCPUs (AMD EPYC).", "optB88-vdW single point on a slab in our DFT code, with a search for lower electronic states (108 atoms): 384 s on 32 vCPUs (Intel Xeon).", "RPBE single point on a slab in our DFT code, with a search for lower electronic states (108 atoms): 253 s on 32 vCPUs (Intel Xeon).", "rev-vdW-DF2 force constants of an adsorbate by finite differences in our DFT code, 2 runs (108 atoms): 903 to 911 s each on 16 vCPUs (AMD EPYC)."]}